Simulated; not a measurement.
{"subject": "Diffusion of Zn in place of Si, with one Si vacancy, along the (211) twin boundary of MoSi2 (C11b)", "series": ["Vacancies, alone or with a guest, diffusing along the (211) twin boundary of MoSi2 (C11b), in which the moving element changes", "Diffusion of Zn in place of Si, with one Si vacancy, along grain boundaries of MoSi2 (C11b), in which the boundary changes"], "method": "Plane-wave PAW r²SCAN, at a cutoff of 450 eV, with no spin–orbit coupling, zero-point energy, tunnelling or entropy. The periodic cell has 162 sites and one defect, 8.4 Å from its images. Its size is fixed, as are the atoms at its second boundary, 12.9 Å away. The perfect crystal's cell has 81 sites, and meshes that are about as dense. The perfect crystal's lowest form was also relaxed in r²SCAN in a cell of 432 sites. That changes its lowest energy by -0.81 eV in r²SCAN, -0.72 eV in PBEsol and -0.71 eV in RPBE, and the segregation energies count from there. The perfect crystal's barriers are still the smaller cell's. A learned potential proposed the defect's forms and the hops between them, some of several atoms at once, within about 4.5 Å of the boundary. An optimiser of ours then relaxed on r²SCAN's forces the forms that might be lowest, and the forms and saddles of the lowest routes, aiming at 0.03 eV/Å, on 4 k-points and with a Gaussian smearing of 0.25 eV. Those runs had no spin. It passed by those of the host's hops that the potential, corrected by the case's DFT results, put about 0.3 eV or more under their route's top. Hops in which atoms pass from site to site in a ring round the cell, or that take an antisite about half its width from the rest of the defect, were left out. Each relaxed hop was traced from end to end, in steps that move no atom by more than about 1 Å, so a short one may have no points but its ends and its top. No frequencies were calculated. Each energy is a single point on 27 k-points, with a search for lower electronic states, extrapolated from a smearing of 0.15 eV. There the program solves a few k-points and interpolates to the rest, and the search's trials take a coarser mesh. The other methods are such single points on r²SCAN's deciding structures, on 27 k-points, scaled to their own volume of MoSi2: PBEsol (300 eV, lengths × 0.9978) and RPBE (300 eV, lengths × 1.0101). Lengths, charges and moments are r²SCAN's. A route is a chain of hops that carries Zn on without end, at least partly along the named direction, and its migration barrier is its highest point over that defect's lowest form. A guest and its vacancy or extra atom travel together, within about half the cell's width, so routes on which they part are left out. Of the host's atoms only Si was sent from site to site, so forms and routes with antisites weren't sought, though any that turned up count. They could raise or lower the barrier. Each migration barrier counts from the lowest state in its own cell, so where the boundary binds the mover it can have a higher one than the crystal and still carry more.", "known_errors": "In random cases without a gap, a second search, twice as hard and on another potential, changed the easiest direction's value by 0.03 eV on average (2% of the mean value), and by over 0.1 eV in 4 of 32, and the other direction's by 0.02 eV on average (1% of the mean value), and by over 0.1 eV in 3 of 32. In tests, mostly of metals' grain boundaries, a new search in a cell of about twice the area changed the easiest direction's value by 0.15 eV on average (8% of the mean value), and by over 0.1 eV in 7 of 12, and the other direction's by 0.13 eV on average (6% of the mean value), and by over 0.1 eV in 3 of 11. One ordered boundary or interface at 0 K isn't a real one, which is more disordered and has many routes. In MoSi2 and WSi2 a defect's energy can converge slowly with the cell's size. So a weak binding's sign may differ at a lower coverage. ", "lab_check": "Too few measurements could be compared to pass or fail our migration barriers in conducting compounds. The mean error of r²SCAN was 1.56 eV for 3 loosely measured activation energies of guests in films of TiN (205% of their size, with all of ours too high). Such measurements disagree widely, and a film may have open gaps between its grains.", "clean_boundary": {"method": "r²SCAN", "crystal": "C11b", "disorientation_deg": 42.11, "energy_J_m2": 1.551, "excess_volume_A": 0.22, "work_of_separation_J_m2": 3.24, "roomiest_hole_radius_A": 2.23, "roomiest_hole_radius_in_the_bulk_A": 1.73, "repeat_in_coincidence_cells": 1, "found_by": "A search of 886 trials on interatomic potentials, ranked by the learned PET-MAD, varied the grains' slide, the boundary's number of atoms and its repeat, at the crystal's composition. r²SCAN relaxed the lowest candidates, and this is the lowest of those that ended soundly, or the simplest that ties with it."}, "in_the_perfect_crystal": [{"defect": "Zn in place of Si, with one Si vacancy", "searched": {"PET-MAD": {"starts": 42, "forms": 11, "paths": 21}, "r²SCAN": {"forms": 8, "paths": 2, "further_tops_looked_at": 1}}, "forms": [{"form": "A", "Zn": {"neighbours_A": {"Si": [2.52, 2.52, 2.62, 2.64, 3.06, 3.06, 3.24, 3.24], "Mo": [2.64, 2.66, 2.7, 2.7, 2.79]}, "next_atom_beyond_those_A": 4.07, "Voronoi_volume_A3": 15.1, "from_the_nearest_Si_site_A": 0.14, "Bader_charge_e": 0.13}, "emptiest_Si_site_before_it_was_emptied": {"neighbours_A": {"Si": [2.58, 2.63, 2.63, 2.63, 2.63, 3.2, 3.2, 3.2, 3.2], "Mo": [2.6, 2.6, 2.6, 2.6, 2.62]}, "next_atom_beyond_those_A": 4.11, "Voronoi_volume_A3": 13.4}, "nearest_atom_to_that_site_now_A": 2.48, "Zn_to_that_A": 2.49, "over_the_lowest_form_eV": {"r²SCAN": 0.0}}, {"form": "B", "Zn": {"neighbours_A": {"Si": [2.57, 2.58, 2.58, 2.59, 2.59, 3.16, 3.17, 3.17, 3.18], "Mo": [2.65, 2.68, 2.68, 2.68, 2.68]}, "next_atom_beyond_those_A": 4.12, "Voronoi_volume_A3": 13.5, "from_the_nearest_Si_site_A": 0.03, "Bader_charge_e": 0.1}, "emptiest_Si_site_before_it_was_emptied": {"neighbours_A": {"Si": [2.58, 2.63, 2.63, 2.63, 2.63, 3.2, 3.2, 3.2, 3.2], "Mo": [2.6, 2.6, 2.6, 2.6, 2.62]}, "next_atom_beyond_those_A": 4.11, "Voronoi_volume_A3": 13.4}, "nearest_atom_to_that_site_now_A": 2.46, "Zn_to_that_A": 6.42, "over_the_lowest_form_eV": {"r²SCAN": 0.05}}, {"form": "C", "Zn": {"neighbours_A": {"Si": [2.57, 2.58, 2.58, 2.59, 2.62, 3.14, 3.14, 3.19, 3.19], "Mo": [2.62, 2.66, 2.69, 2.69, 2.7]}, "next_atom_beyond_those_A": 4.12, "Voronoi_volume_A3": 13.6, "from_the_nearest_Si_site_A": 0.05, "Bader_charge_e": 0.1}, "emptiest_Si_site_before_it_was_emptied": {"neighbours_A": {"Si": [2.58, 2.63, 2.63, 2.63, 2.63, 3.2, 3.2, 3.2, 3.2], "Mo": [2.6, 2.6, 2.6, 2.6, 2.62]}, "next_atom_beyond_those_A": 4.11, "Voronoi_volume_A3": 13.4}, "nearest_atom_to_that_site_now_A": 2.47, "Zn_to_that_A": 4.47, "over_the_lowest_form_eV": {"r²SCAN": 0.11}}, {"form": "D", "Zn": {"neighbours_A": {"Si": [2.54, 2.54, 2.54, 2.61, 2.61, 3.17, 3.17, 3.29], "Mo": [2.66, 2.66, 2.67, 2.71, 2.71]}, "next_atom_beyond_those_A": 4.0, "Voronoi_volume_A3": 13.7, "from_the_nearest_Si_site_A": 0.06, "Bader_charge_e": 0.05}, "emptiest_Si_site_before_it_was_emptied": {"neighbours_A": {"Si": [2.58, 2.63, 2.63, 2.63, 2.63, 3.2, 3.2, 3.2, 3.2], "Mo": [2.6, 2.6, 2.6, 2.6, 2.62]}, "next_atom_beyond_those_A": 4.11, "Voronoi_volume_A3": 13.4}, "nearest_atom_to_that_site_now_A": 2.46, "Zn_to_that_A": 3.14, "over_the_lowest_form_eV": {"r²SCAN": 0.3}}], "main_hops": [{"hop": 1, "between_forms": ["A", "A"], "atoms_that_move_A": [["Zn", 2.36]], "Zn_at_the_top": {"neighbours_A": {"Mo": [2.45, 2.45], "Si": [2.56, 2.56, 2.56, 2.56]}, "next_atom_beyond_those_A": 3.23, "Voronoi_volume_A3": 16.6, "Bader_charge_e": 0.18}, "top_over_its_two_ends_eV": {"r²SCAN": [0.45, 0.45]}, "top_over_the_lowest_form_eV": {"r²SCAN": 0.45}}, {"hop": 2, "between_forms": ["A", "D"], "atoms_that_move_A": [["Si", 2.43]], "Si_at_the_top": {"neighbours_A": {"Mo": [2.37, 2.4], "Zn": [2.44], "Si": [2.52, 2.69, 2.76]}, "next_atom_beyond_those_A": 2.99, "Voronoi_volume_A3": 16.4, "Bader_charge_e": 0.02}, "top_over_its_two_ends_eV": {"r²SCAN": [0.64, 0.35]}, "top_over_the_lowest_form_eV": {"r²SCAN": 0.64}}], "lowest_route_in_any_direction": {"hops_in_a_repeat": 10, "repeat_A": 4.53, "highest_hop": 2}}], "at_the_boundary": [{"defect": "Zn in place of Si, with one Si vacancy", "searched": {"PET-MAD": {"starts": 169, "forms": 144, "paths": 230}, "r²SCAN": {"forms": 10, "paths": 7, "further_tops_looked_at": 1}}, "forms": [{"form": "A", "Zn": {"height_A": 0.12, "neighbours_A": {"Si": [2.47, 2.56, 2.68, 2.83, 2.93], "Mo": [2.68, 2.76, 2.76, 2.77, 3.09]}, "next_atom_beyond_those_A": 3.19, "Voronoi_volume_A3": 16.1, "from_the_nearest_Si_site_A": 0.17, "Bader_charge_e": 0.2}, "emptiest_Si_site_before_it_was_emptied": {"height_A": 1.23, "neighbours_A": {"Si": [2.45, 2.5, 2.61, 2.68, 2.73], "Mo": [2.47, 2.61, 2.61, 2.67]}, "next_atom_beyond_those_A": 3.04, "Voronoi_volume_A3": 13.9}, "nearest_atom_to_that_site_now_A": 2.23, "Zn_to_that_A": 2.62, "over_the_lowest_form_eV": {"r²SCAN": 0.0}}, {"form": "B", "Zn": {"height_A": 0.18, "neighbours_A": {"Si": [2.46, 2.51, 2.72, 2.81, 3.07], "Mo": [2.64, 2.73, 2.78, 2.93, 3.04]}, "next_atom_beyond_those_A": 3.34, "Voronoi_volume_A3": 16.3, "from_the_nearest_Si_site_A": 0.23, "Bader_charge_e": 0.11}, "emptiest_Si_site_before_it_was_emptied": {"height_A": 1.23, "neighbours_A": {"Si": [2.45, 2.5, 2.61, 2.68, 2.73], "Mo": [2.47, 2.61, 2.61, 2.67]}, "next_atom_beyond_those_A": 3.04, "Voronoi_volume_A3": 13.9}, "nearest_atom_to_that_site_now_A": 2.22, "Zn_to_that_A": 2.53, "over_the_lowest_form_eV": {"r²SCAN": 0.24}}, {"form": "C", "Zn": {"height_A": 0.02, "neighbours_A": {"Si": [2.49, 2.65, 2.66, 2.68, 2.78, 3.13, 3.2], "Mo": [2.71, 2.71, 2.73, 2.82, 3.22, 3.25]}, "next_atom_beyond_those_A": 3.62, "Voronoi_volume_A3": 15.5, "from_the_nearest_Si_site_A": 0.04, "Bader_charge_e": 0.23}, "emptiest_Si_site_before_it_was_emptied": {"height_A": 2.45, "neighbours_A": {"Si": [2.57, 2.59, 2.65, 2.66, 2.77, 3.07, 3.18, 3.2, 3.22], "Mo": [2.58, 2.61, 2.62, 2.62, 2.74]}, "next_atom_beyond_those_A": 4.1, "Voronoi_volume_A3": 13.9}, "nearest_atom_to_that_site_now_A": 2.42, "Zn_to_that_A": 4.54, "over_the_lowest_form_eV": {"r²SCAN": 0.91}}, {"form": "D", "Zn": {"height_A": 0.02, "neighbours_A": {"Si": [2.5, 2.65, 2.68, 2.71, 2.73, 3.04, 3.22], "Mo": [2.73, 2.73, 2.74, 2.79, 3.21, 3.23]}, "next_atom_beyond_those_A": 3.61, "Voronoi_volume_A3": 15.4, "from_the_nearest_Si_site_A": 0.08, "Bader_charge_e": 0.22}, "emptiest_Si_site_before_it_was_emptied": {"height_A": 1.99, "neighbours_A": {"Si": [2.41, 2.57, 2.61, 2.62, 2.65], "Mo": [2.58, 2.59, 2.6, 2.64, 2.65]}, "next_atom_beyond_those_A": 3.22, "Voronoi_volume_A3": 13.3}, "nearest_atom_to_that_site_now_A": 1.98, "Zn_to_that_A": 3.72, "over_the_lowest_form_eV": {"r²SCAN": 1.08}}, {"form": "E", "Zn": {"height_A": 1.15, "neighbours_A": {"Si": [2.36, 2.53, 2.59, 2.65], "Mo": [2.58, 2.68, 2.72, 2.73]}, "next_atom_beyond_those_A": 3.04, "Voronoi_volume_A3": 15.6, "from_the_nearest_Si_site_A": 0.09, "Bader_charge_e": 0.01}, "emptiest_Si_site_before_it_was_emptied": {"height_A": 0.0, "neighbours_A": {"Si": [2.55, 2.68, 2.68, 2.73, 2.73], "Mo": [2.62, 2.62, 2.68, 2.77]}, "next_atom_beyond_those_A": 3.2, "Voronoi_volume_A3": 15.3}, "nearest_atom_to_that_site_now_A": 2.33, "Zn_to_that_A": 2.64, "over_the_lowest_form_eV": {"r²SCAN": 1.17}}], "main_hops": [{"hop": 1, "between_forms": ["B", "E"], "atoms_that_move_A": [["Zn", 2.45]], "Zn_at_the_top": {"height_A": 0.9, "neighbours_A": {"Si": [2.28], "Mo": [2.47, 2.53, 2.62]}, "next_atom_beyond_those_A": 2.91, "Voronoi_volume_A3": 17.5, "Bader_charge_e": -0.01}, "top_over_its_two_ends_eV": {"r²SCAN": [1.01, 0.09]}, "top_over_the_lowest_form_eV": {"r²SCAN": 1.26}}, {"hop": 2, "between_forms": ["D", "C"], "atoms_that_move_A": [["Si", 2.27]], "Si_at_the_top": {"height_A": 2.15, "neighbours_A": {"Mo": [2.4, 2.41, 2.44, 2.45]}, "next_atom_beyond_those_A": 2.81, "Voronoi_volume_A3": 17.3, "Bader_charge_e": -0.07}, "top_over_its_two_ends_eV": {"r²SCAN": [0.68, 0.85]}, "top_over_the_lowest_form_eV": {"r²SCAN": 1.76}}], "lowest_route_along_[1-20]": {"hops_in_a_repeat": 9, "repeat_A": {"[1-20]": 2.15, "[21-5]": 3.97}, "highest_hop": 2, "migration_barrier_eV": {"r²SCAN": 1.76, "PBEsol": 1.66, "RPBE": 1.54}}, "lowest_route_along_[21-5]": {"hops_in_a_repeat": 9, "repeat_A": {"[1-20]": 2.15, "[21-5]": 3.97}, "highest_hop": 2, "migration_barrier_eV": {"r²SCAN": 1.76, "PBEsol": 1.66, "RPBE": 1.54}}}], "result": {"along [1-20]": {"migration_barrier_eV": {"r²SCAN": 1.76, "PBEsol": 1.66, "RPBE": 1.54}}, "along [21-5]": {"migration_barrier_eV": {"r²SCAN": 1.76, "PBEsol": 1.66, "RPBE": 1.54}}, "segregation_energy_eV_negative_if_bound": {"r²SCAN": -1.67, "PBEsol": -1.5, "RPBE": -1.39}, "easiest_direction_less_the_perfect_crystal_eV": {"r²SCAN": 1.12, "PBEsol": 1.06, "RPBE": 0.95}, "log10_rates": {"about": "The common logarithm of (kT/h) exp(−E/kT), per second, with that migration barrier as E. The prefactor is assumed, and entropies and correlation are left out, so it may be off by a few powers of ten. It's for a defect that is already there.", "at_100_C": {"easiest direction": {"r²SCAN": -10.9, "PBEsol": -9.5, "RPBE": -7.9, "spread": 3.0}}, "at_400_C": {"easiest direction": {"r²SCAN": -0.0, "PBEsol": 0.7, "RPBE": 1.6, "spread": 1.6}}}}, "structures": {"of": "Zn in place of Si, with one Si vacancy, at the boundary, relaxed in r²SCAN", "cell_A": [[9.3072, 3.9741, 0.0], [-2.8638, 7.9482, 0.0], [0.0, 0.0, 25.7905]], "boundary_at_z_A": 12.9, "symbols": "Mo Mo Mo Mo Mo Mo Mo Mo Mo Si Si Si Si Si Si Si Si Si Si Si Si Si Si Si Si Si Si Mo Mo Mo Mo Mo Mo Mo Mo Mo Mo Mo Mo Mo Mo Mo Mo Mo Mo Mo Mo Mo Mo Mo Mo Mo Mo Mo Mo Mo Mo Mo Mo Mo Mo Mo Mo Mo Mo Mo Mo Mo Mo Mo Mo Mo Si Si Si Si Si Si Si Si Si Si Si Si Si Si Si Si Si Si Si Si Si Si Si Si Si Si Si Si Si Si Si Si Si Si Si Si Si Si Si Si Si Si Si Si Si Si Si Si Si Si Si Si Si Si Si Si Si Si Si Si Si Si Si Si Si Si Si Si Si Si Si Si Si Si Si Si Si Si Si Si Si Si Si Si Si Si Si Si Zn", "lowest_form_A": [[2.23, -1.09, 0.0], [6.46, -0.9, 1.56], [6.46, -0.9, 24.23], [4.38, 2.89, 0.0], [8.61, 3.08, 1.56], [8.61, 3.08, 24.23], [6.52, 6.86, 0.0], [10.75, 7.05, 1.56], [10.75, 7.05, 24.23], [2.42, 1.41, 0.0], [4.62, 0.12, 0.0], [4.27, -2.28, 1.23], [1.44, 0.48, 1.99], [1.44, 0.48, 23.8], [4.27, -2.28, 24.56], [4.56, 5.38, 0.0], [6.77, 4.1, 0.0], [6.42, 1.69, 1.23], [3.59, 4.45, 1.99], [3.59, 4.45, 23.8], [6.42, 1.69, 24.56], [6.71, 9.36, 0.0], [8.92, 8.07, 0.0], [8.56, 5.66, 1.23], [5.74, 8.43, 1.99], [5.74, 8.43, 23.8], [8.56, 5.66, 24.56], [3.56, -0.66, 2.95], [0.71, -0.4, 4.33], [5.0, -0.14, 5.75], [2.12, 0.12, 7.16], [6.41, 0.37, 8.55], [3.56, 0.63, 9.96], [0.61, 0.9, 11.37], [5.03, 1.12, 12.9], [0.71, 0.92, 14.42], [3.64, 0.65, 15.85], [6.49, 0.4, 17.21], [2.18, 0.13, 18.64], [5.04, -0.13, 20.03], [0.74, -0.39, 21.46], [3.58, -0.65, 22.84], [5.71, 3.32, 2.94], [2.86, 3.57, 4.33], [7.15, 3.84, 5.75], [4.28, 4.09, 7.15], [8.56, 4.36, 8.54], [5.71, 4.6, 9.94], [2.84, 4.82, 11.34], [7.06, 5.06, 12.89], [2.92, 4.86, 14.45], [5.79, 4.63, 15.84], [8.63, 4.37, 17.22], [4.33, 4.11, 18.64], [7.19, 3.85, 20.03], [2.88, 3.58, 21.46], [5.73, 3.32, 22.84], [7.86, 7.29, 2.94], [5.0, 7.55, 4.33], [9.29, 7.81, 5.76], [6.42, 8.07, 7.14], [10.72, 8.33, 8.57], [7.86, 8.56, 9.94], [4.93, 8.81, 11.31], [9.34, 8.96, 12.94], [5.07, 8.86, 14.42], [7.93, 8.62, 15.84], [10.79, 8.35, 17.22], [6.47, 8.08, 18.64], [9.34, 7.82, 20.03], [5.03, 7.56, 21.46], [7.88, 7.3, 22.84], [3.61, 1.92, 2.46], [5.7, 0.74, 3.43], [5.73, -1.8, 3.86], [2.84, 1.01, 4.85], [2.86, -1.53, 5.27], [4.99, -2.71, 6.23], [2.12, 2.7, 6.71], [4.27, 1.51, 7.65], [4.27, -1.04, 8.11], [1.39, 1.76, 9.08], [1.39, -0.78, 9.56], [3.46, -1.93, 10.56], [5.73, -0.49, 10.92], [2.87, 2.22, 11.69], [4.77, -1.41, 12.9], [2.95, 2.25, 14.12], [5.79, -0.47, 14.86], [3.59, -1.92, 15.29], [1.49, -0.75, 16.23], [1.46, 1.79, 16.72], [4.34, -1.02, 17.7], [4.33, 1.53, 18.13], [2.18, 2.71, 19.09], [5.04, -2.7, 19.56], [2.9, -1.52, 20.52], [2.88, 1.02, 20.94], [5.75, -1.79, 21.93], [5.72, 0.74, 22.36], [3.62, 1.92, 23.34], [5.76, 5.89, 2.46], [7.85, 4.71, 3.43], [7.88, 2.18, 3.85], [4.99, 4.99, 4.84], [5.01, 2.44, 5.26], [7.14, 1.26, 6.23], [4.28, 6.67, 6.7], [6.42, 5.49, 7.65], [6.43, 2.94, 8.08], [3.54, 5.74, 9.06], [3.58, 3.21, 9.49], [5.66, 2.04, 10.45], [7.86, 3.47, 10.86], [5.02, 6.24, 11.66], [6.96, 2.58, 12.88], [4.71, 3.8, 12.85], [5.12, 6.28, 14.11], [7.93, 3.5, 14.86], [5.75, 2.06, 15.31], [3.66, 3.23, 16.3], [3.62, 5.77, 16.72], [6.49, 2.96, 17.7], [6.47, 5.51, 18.13], [4.33, 6.68, 19.09], [7.19, 1.27, 19.56], [5.04, 2.45, 20.52], [5.03, 5.0, 20.95], [7.9, 2.19, 21.93], [7.87, 4.72, 22.36], [5.77, 5.9, 23.34], [7.9, 9.87, 2.46], [9.99, 8.69, 3.44], [10.02, 6.16, 3.86], [7.14, 8.96, 4.84], [7.16, 6.42, 5.26], [9.29, 5.24, 6.23], [6.43, 10.64, 6.71], [8.57, 9.47, 7.67], [8.56, 6.94, 8.13], [5.73, 9.73, 9.1], [5.73, 7.2, 9.48], [7.82, 6.02, 10.48], [10.0, 7.43, 10.91], [8.97, 6.57, 12.93], [6.92, 7.99, 12.68], [7.3, 10.22, 13.9], [10.09, 7.46, 14.87], [7.9, 6.03, 15.31], [5.81, 7.22, 16.28], [5.78, 9.75, 16.71], [8.63, 6.95, 17.69], [8.62, 9.49, 18.12], [6.48, 10.66, 19.08], [9.34, 5.25, 19.55], [7.19, 6.43, 20.52], [7.18, 8.97, 20.95], [10.05, 6.16, 21.93], [10.01, 8.69, 22.36], [7.92, 9.87, 23.34], [2.61, -0.22, 12.77]], "top_of_the_easiest_route_A": [[2.23, -1.09, 0.0], [6.46, -0.9, 1.56], [6.46, -0.9, 24.23], [4.38, 2.89, 0.0], [8.61, 3.08, 1.56], [8.61, 3.08, 24.23], [6.52, 6.86, 0.0], [10.75, 7.05, 1.56], [10.75, 7.05, 24.23], [2.42, 1.41, 0.0], [4.62, 0.12, 0.0], [4.27, -2.28, 1.23], [1.44, 0.48, 1.99], [1.44, 0.48, 23.8], [4.27, -2.28, 24.56], [4.56, 5.38, 0.0], [6.77, 4.1, 0.0], [6.42, 1.69, 1.23], [3.59, 4.45, 1.99], [3.59, 4.45, 23.8], [6.42, 1.69, 24.56], [6.71, 9.36, 0.0], [8.92, 8.07, 0.0], [8.56, 5.66, 1.23], [5.74, 8.43, 1.99], [5.74, 8.43, 23.8], [8.56, 5.66, 24.56], [3.58, -0.65, 2.93], [0.74, -0.4, 4.32], [5.04, -0.13, 5.74], [2.18, 0.12, 7.12], [6.52, 0.38, 8.51], [3.55, 0.65, 9.89], [0.7, 0.91, 11.29], [4.95, 1.14, 13.04], [0.61, 0.9, 14.51], [3.54, 0.64, 15.88], [6.41, 0.38, 17.24], [2.12, 0.12, 18.66], [4.99, -0.13, 20.05], [0.7, -0.4, 21.47], [3.56, -0.65, 22.85], [5.73, 3.32, 2.94], [2.89, 3.58, 4.32], [7.19, 3.84, 5.75], [4.33, 4.1, 7.14], [8.63, 4.36, 8.54], [5.78, 4.66, 9.98], [2.94, 4.77, 11.36], [7.08, 5.06, 12.91], [2.81, 4.85, 14.46], [5.7, 4.62, 15.85], [8.55, 4.35, 17.26], [4.27, 4.1, 18.66], [7.14, 3.84, 20.05], [2.85, 3.58, 21.47], [5.71, 3.32, 22.85], [7.88, 7.3, 2.94], [5.04, 7.55, 4.32], [9.34, 7.82, 5.74], [6.49, 8.08, 7.13], [10.79, 8.33, 8.54], [7.96, 8.6, 9.92], [5.22, 8.85, 11.41], [9.27, 8.97, 12.92], [4.98, 8.84, 14.47], [7.84, 8.59, 15.84], [10.7, 8.34, 17.25], [6.42, 8.07, 18.65], [9.29, 7.82, 20.05], [5.0, 7.55, 21.46], [7.86, 7.29, 22.85], [3.62, 1.92, 2.45], [5.72, 0.74, 3.43], [5.75, -1.79, 3.85], [2.88, 1.02, 4.83], [2.9, -1.52, 5.26], [5.04, -2.7, 6.23], [2.19, 2.7, 6.68], [4.34, 1.52, 7.65], [4.36, -1.01, 8.1], [1.46, 1.81, 9.04], [1.51, -0.75, 9.48], [3.68, -1.92, 10.44], [2.98, 2.26, 11.66], [4.82, -1.33, 12.63], [2.82, 2.24, 14.13], [5.67, -0.5, 14.84], [3.52, -1.91, 15.26], [1.42, -0.75, 16.3], [1.38, 1.78, 16.75], [4.27, -1.03, 17.71], [4.26, 1.52, 18.15], [2.12, 2.7, 19.1], [4.99, -2.71, 19.57], [2.86, -1.53, 20.54], [2.84, 1.01, 20.96], [5.72, -1.79, 21.94], [5.7, 0.74, 22.36], [3.61, 1.92, 23.34], [5.77, 5.9, 2.45], [7.87, 4.72, 3.43], [7.9, 2.18, 3.85], [5.03, 4.99, 4.84], [5.05, 2.45, 5.26], [7.19, 1.28, 6.23], [4.34, 6.67, 6.7], [6.47, 5.5, 7.66], [6.47, 2.94, 8.14], [3.59, 5.79, 9.1], [3.67, 3.21, 9.47], [5.76, 1.0, 10.75], [7.93, 3.49, 10.89], [5.03, 6.29, 11.68], [6.86, 2.56, 12.81], [4.69, 3.79, 13.01], [5.0, 6.25, 14.11], [7.82, 3.48, 14.86], [5.67, 2.05, 15.36], [3.56, 3.23, 16.3], [3.53, 5.76, 16.73], [6.42, 2.95, 17.72], [6.41, 5.5, 18.15], [4.27, 6.67, 19.1], [7.14, 1.26, 19.57], [5.0, 2.45, 20.54], [4.99, 4.99, 20.96], [7.87, 2.18, 21.94], [7.84, 4.71, 22.36], [5.76, 5.89, 23.34], [7.92, 9.87, 2.45], [10.02, 8.69, 3.43], [10.05, 6.16, 3.85], [7.18, 8.97, 4.84], [7.19, 6.42, 5.26], [9.34, 5.24, 6.22], [6.48, 10.65, 6.69], [8.64, 9.48, 7.64], [8.64, 6.93, 8.07], [5.78, 9.74, 9.06], [5.81, 7.2, 9.52], [7.9, 6.03, 10.44], [10.08, 7.46, 10.91], [7.33, 10.27, 11.66], [9.07, 6.52, 12.87], [6.91, 7.77, 13.06], [7.16, 10.23, 14.1], [9.99, 7.46, 14.88], [7.81, 6.02, 15.34], [5.71, 7.2, 16.32], [5.69, 9.73, 16.74], [8.57, 6.93, 17.71], [8.56, 9.47, 18.14], [6.42, 10.65, 19.1], [9.28, 5.24, 19.57], [7.15, 6.42, 20.54], [7.14, 8.96, 20.96], [10.02, 6.16, 21.94], [9.99, 8.69, 22.36], [7.9, 9.87, 23.34], [2.59, -0.18, 13.0]]}, "run_times": ["search for forms and paths on the learned potential PET-MAD (161 atoms): 2,150 s on 16 vCPUs (AMD EPYC).", "r²SCAN relaxations of forms, paths and saddles in the DFT code, 4 runs (161 atoms): 24 to 148 s each on one H100.", "force constants on the learned potential PET-MAD, from which DFT's optimiser starts, 3 runs (161 atoms): 75 to 212 s each on 8 vCPUs (Intel Xeon).", "search for forms and paths on the learned potential PET-MAD, 7 runs (80 to 161 atoms): 3 to 485 s each on 8 vCPUs (AMD EPYC, Intel Xeon).", "r²SCAN single point, with a search for lower electronic states, in the DFT code, 9 runs (161 to 432 atoms): 31 to 69 s each on one H100.", "PBEsol stresses of the perfect crystal, for its lattice, in the DFT code (3 atoms): 20 s on 16 vCPUs (AMD EPYC).", "PBEsol single point, with a search for lower electronic states, in the DFT code, 4 runs (161 to 432 atoms): 17 to 35 s each on one H100.", "RPBE stresses of the perfect crystal, for its lattice, in the DFT code (3 atoms): 19 s on 16 vCPUs (AMD EPYC).", "RPBE single point, with a search for lower electronic states, in the DFT code, 4 runs (161 to 432 atoms): 18 to 32 s each on one H100.", "r²SCAN single point, with a search for lower electronic states, in the DFT code (162 atoms): 27 s on one H200.", "PBEsol single point, with a search for lower electronic states, in the DFT code (162 atoms): 14 s on one H200.", "RPBE single point, with a search for lower electronic states, in the DFT code (162 atoms): 22 s on one H200.", "r²SCAN relaxations of forms, paths and saddles in the DFT code, 6 runs (80 atoms): 118 to 644 s each on 8 vCPUs (AMD EPYC 9755).", "r²SCAN single point, with a search for lower electronic states, in the DFT code, 8 runs (80 to 81 atoms): 231 to 588 s each on 8 vCPUs (AMD EPYC, AMD EPYC 9755).", "PBEsol single point, with a search for lower electronic states, in the DFT code, 5 runs (80 to 81 atoms): 78 to 170 s each on 8 vCPUs (AMD EPYC, AMD EPYC 9755).", "RPBE single point, with a search for lower electronic states, in the DFT code, 5 runs (80 to 81 atoms): 99 to 161 s each on 8 vCPUs (AMD EPYC, AMD EPYC 9755).", "r²SCAN relaxation (80 atoms): 103 s on 8 vCPUs (AMD EPYC 9755).", "rev-vdW-DF2 stresses of the perfect crystal, for its lattice, in the DFT code (3 atoms): 36 s on 16 vCPUs (Intel Xeon).", "rev-vdW-DF2 single point, with a search for lower electronic states, in the DFT code, 2 runs (80 to 81 atoms): 112 to 175 s each on 8 vCPUs (AMD EPYC, AMD EPYC 9755).", "r²SCAN relaxation (431 atoms): 22 s on one H100.", "rev-vdW-DF2 single point, with a search for lower electronic states, in the DFT code, 2 runs (431 to 432 atoms): 22 to 34 s each on one H100."]}